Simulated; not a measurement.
{"material": "Li on In₂AsP(110)", "family": "semiconductors under one contact", "design": {"semiconductor": "In2AsP", "face": "(110)", "contact": "Li"}, "name": "Li on In₂AsP(110)", "semiconductor": "In2AsP", "semiconductor_face": "(110)", "contact": "Li", "contact_structure": "bcc", "contact_space_group": "Im-3m", "spin": "none, so any magnetic order is left out", "terminating_element": null, "segregated_element": null, "method": "Periodic cells of alternating semiconductor and contact, each with two interfaces and its own orientation of the contact, which takes the strain. The learned potential PET-MAD chose each cell's endings and arrangement. Our DFT code then relaxed all but the semiconductor's middle in r²SCAN (PAW, 480 eV). A barrier joins r²SCAN's Fermi level to the bulk's HSE06 band edges through the electrostatic potential in that middle, with spin–orbit coupling in the valence edge. It and the interface energy are means of the cell's two interfaces. The interface energy is against the bulk semiconductor and the strained contact, whose strain energy is the learned potential's, at the chemical potentials given, which are in the middle of any range that is left free, and against the pure element for any added atoms. That with no reservoir has each cell at the potentials that favour it least, of those that the two crystals allow with the difference between the two mixed elements held as given. A relaxation has settled once its forces are under 0.12 eV/Å and the next step promises under 0.03 eV, or once they are under 0.35 eV/Å and two steps have gained under 0.03 eV.", "check_against_measurements": {"summary": "The calculated electron barriers were compared with 84 published values, for cleanly laid metals and a few silicides on 16 semiconductors, and their difference between two semiconductors under one contact was 0.42 eV off (root mean square), or 0.38 eV without two partly finished cases. Diamond, SiC, GaN and ZnO were then set aside, as their barriers had been 0.6 to 1.2 eV off in separate checks of changing the contact, and on the other eleven it was 0.30 eV off, against 0.58 eV for predicting none, with barriers that were 0.16 eV too low on average, and nearly 0.4 eV on ZnS, ZnTe and CdTe. The difference between two contacts on one III–V crystal was worse than predicting none, and so was that between two nitrides or other such compounds on Si or Ge. On Ge, counting a later comparison, six of the seven contacts that were calculated under 0.35 eV measure 0.49 to 0.60. The ordered alloys, InAs, GaSb, AlSb, AlP, BP, BAs, BeTe, CdSe, the polar faces of CdS, compound contacts on any of these but Si and Ge, hole barriers, interface energies and the effect of changing the face are unchecked.", "properties": {"electron barrier": {"bar": "missed, with an error in a change of 0.42 eV, against a bar of 0.40 and 1.50 for predicting no change, once two partly finished cases are counted", "least_change_taken_as_resolved": "0.45 eV"}}, "failed": {"a barrier's change between two contacts on one III–V crystal": "an error in a change of 0.22 eV, against a bar of 0.40 and 0.17 for predicting no change", "a barrier's change between two nitrides or other such compounds on Si or Ge": "an error in a change of 0.36 eV, against a bar of 0.40 and 0.26 for predicting no change"}}, "notes": ["arsenic's chemical potential is against its layers as r²SCAN relaxed them, which lie much further apart than in grey arsenic", "every interface is clean and at 0 K; the search lets the outer 3 to 4 Å of each crystal mix, which for a reactive metal can take up most or all of the contact, as that may be only 11 Å thick", "the search is short and can miss the lowest arrangement, and the barriers have no image lowering or band bending", "the k-mesh is shifted to leave out the zone's centre, so states at a band's very edge aren't sampled; a negative barrier means that the Fermi level lies in the band, and its size is rough", "VASP supplied the band edges' small steps from the k-mesh to the true extrema, and the spin–orbit shift", "the two mixed elements' chemical potentials differ as the energies of formation of InAs and InP do, or as nearly as the contact allows", "In₂AsP is an ordered crystal, which stands for the alloy with equal parts"], "caution": "Some of these results are doubtful; see the notes after them.", "electron_barrier_eV": -0.92, "hole_barrier_eV": 1.67, "hse06_band_gap_eV": 0.75, "interface_energy_J_per_m2": -2.96, "interface_energy_with_no_reservoir_J_per_m2": -2.66, "values_are": "means over the cells", "cells_without_a_result": 0, "barrier_standard_error_eV": 0.27, "barrier_standard_error_is": "from the difference between a cell's two interfaces", "chemical_potentials_against_the_elements_eV": {"In": -0.37, "As": -0.39, "P": -0.37, "Li": 0.0}, "cells": [{"contact_face": "(110)", "contact_strains_percent": [-0.2, -0.3], "area_angstrom2": 51.0, "formula": "As14In24Li34P15", "electron_barrier_eV": -0.92, "hole_barrier_eV": 1.67, "interface_energy_J_per_m2": -2.96, "rough_electron_barriers_at_the_semiconductors_upper_and_lower_faces_from_the_field_in_its_middle_eV": [-1.18, -0.65], "depth_of_the_deepest_atom_whose_bonding_differs_from_the_bulks_angstrom": 6.4, "k_mesh": [4, 4, 1], "largest_force_eV_per_angstrom": 0.102, "relaxation_settled": true, "thickest_mixed_layer_angstrom": 8.4, "contact_atoms": 34, "contact_atoms_over_3.6_angstrom_from_the_semiconductors": 0, "structure_from_the_learned_potential": {"lattice_angstrom": [[0.0, 6.001, 0.0], [-8.496, 0.0, 0.0], [-1.993, 0.22, 36.921]], "species": ["P", "In", "Li", "Li", "Li", "Li", "Li", "Li", "As", "As", "Li", "Li", "Li", "Li", "P", "P", "In", "In", "As", "As", "In", "In", "P", "P", "In", "In", "As", "As", "In", "In", "In", "P", "In", "P", "As", "As", "In", "In", "In", "P", "In", "P", "As", "As", "In", "In", "In", "P", "In", "P", "In", "In", "Li", "As", "As", "P", "In", "P", "In", "Li", "Li", "Li", "Li", "As", "As", "Li", "Li", "Li", "Li", "Li", "Li", "Li", "In", "P", "P", "Li", "Li", "Li", "Li", "Li", "Li", "Li", "Li", "Li", "Li", "Li", "Li"], "cartesian_positions_angstrom": [[-6.317, 1.745, -16.164], [-2.146, 1.814, -17.166], [-4.132, 0.767, -15.426], [-0.037, 0.794, -15.511], [-4.334, 3.23, -16.111], [-8.297, 3.251, -16.259], [-6.354, 0.321, -13.829], [-2.103, 0.032, -13.725], [-4.254, 4.718, -14.017], [0.039, 4.722, -14.076], [-2.103, 3.093, -14.034], [-6.358, 3.12, -13.957], [-4.221, 3.152, -11.989], [-0.004, 3.161, -12.009], [-2.106, 1.647, -11.8], [-6.36, 1.678, -11.756], [-4.253, 0.107, -11.697], [-8.458, 0.105, -11.721], [-4.23, 4.523, -9.594], [0.007, 4.528, -9.608], [-2.109, 2.942, -9.523], [-6.364, 2.966, -9.491], [-6.369, 1.49, -7.446], [-2.119, 1.496, -7.453], [-4.241, 0.06, -7.392], [-0.001, 0.058, -7.395], [-4.248, 4.501, -5.309], [-8.496, 4.501, -5.309], [-6.372, 2.953, -5.309], [-2.124, 2.953, -5.309], [-4.248, 0.047, -3.186], [-6.372, 1.5, -3.186], [-8.496, 0.047, -3.186], [-2.124, 1.5, -3.186], [-4.248, 4.501, -1.062], [-8.496, 4.501, -1.062], [-6.372, 2.953, -1.062], [-2.124, 2.953, -1.062], [-4.248, 0.047, 1.062], [-6.372, 1.5, 1.062], [-8.496, 0.047, 1.062], [-2.124, 1.5, 1.062], [-4.248, 4.501, 3.186], [-8.496, 4.501, 3.186], [-6.372, 2.953, 3.186], [-2.124, 2.953, 3.186], [-4.248, 0.047, 5.309], [-6.372, 1.5, 5.309], [-8.496, 0.047, 5.309], [-2.124, 1.5, 5.309], [-6.375, 2.981, 7.409], [-2.118, 2.884, 7.413], [-6.374, 0.072, 7.542], [-0.027, 4.542, 7.551], [-4.218, 4.532, 7.535], [-6.37, 1.61, 9.65], [-4.23, 0.069, 9.737], [-2.12, 1.646, 9.692], [-0.007, 0.076, 9.772], [0.006, 3.128, 9.967], [-4.259, 3.109, 9.955], [-6.393, 3.022, 11.987], [-6.327, -0.006, 12.356], [-4.196, 4.679, 11.959], [-8.564, 4.7, 12.018], [-2.116, 3.094, 11.828], [-2.162, 0.115, 11.714], [-4.166, 6.404, 14.166], [-8.016, 3.488, 14.232], [-0.085, 6.754, 13.656], [-2.249, 4.638, 13.882], [-4.596, 3.268, 14.017], [-1.978, 2.275, 15.42], [-6.372, 1.611, 14.264], [-3.79, 4.516, 15.969], [-3.482, 0.492, 17.436], [-2.704, 3.388, 17.858], [-5.15, 2.432, 16.356], [0.566, 1.718, 16.227], [-6.159, 5.544, 15.766], [-1.303, 5.188, 16.368], [-6.696, 1.044, 18.956], [-5.122, 4.392, 18.22], [-8.105, 3.612, 18.483], [-1.202, 1.119, 18.838], [-8.321, -0.639, 20.984], [-4.005, 5.172, 20.695]]}, "structure_relaxed_in_r2scan": {"lattice_angstrom": [[0.0, 6.001, 0.0], [-8.496, 0.0, 0.0], [-1.966, 0.206, 36.968]], "species": ["P", "In", "Li", "Li", "Li", "Li", "Li", "Li", "As", "As", "Li", "Li", "Li", "Li", "P", "P", "In", "In", "As", "As", "In", "In", "P", "P", "In", "In", "As", "As", "In", "In", "In", "P", "In", "P", "As", "As", "In", "In", "In", "P", "In", "P", "As", "As", "In", "In", "In", "P", "In", "P", "In", "In", "Li", "As", "As", "P", "In", "P", "In", "Li", "Li", "Li", "Li", "As", "As", "Li", "Li", "Li", "Li", "Li", "Li", "Li", "In", "P", "P", "Li", "Li", "Li", "Li", "Li", "Li", "Li", "Li", "Li", "Li", "Li", "Li"], "cartesian_positions_angstrom": [[-6.306, 1.751, -16.136], [-2.14, 1.811, -17.198], [-4.137, 0.76, -15.485], [-0.024, 0.828, -15.536], [-4.36, 3.23, -16.175], [-8.248, 3.234, -16.346], [-6.347, 0.35, -13.882], [-2.108, 0.077, -13.809], [-4.251, 4.739, -14.039], [0.026, 4.739, -14.136], [-2.112, 3.12, -14.076], [-6.354, 3.164, -14.011], [-4.225, 3.163, -12.044], [-0.004, 3.172, -12.079], [-2.112, 1.683, -11.836], [-6.363, 1.728, -11.766], [-4.266, 0.112, -11.742], [-8.457, 0.104, -11.78], [-4.225, 4.526, -9.592], [-0.002, 4.526, -9.611], [-2.111, 2.913, -9.541], [-6.365, 2.966, -9.501], [-6.369, 1.489, -7.426], [-2.121, 1.487, -7.422], [-4.242, 0.044, -7.422], [0.0, 0.039, -7.43], [-4.248, 4.501, -5.309], [-8.496, 4.501, -5.309], [-6.372, 2.953, -5.309], [-2.124, 2.953, -5.309], [-4.248, 0.047, -3.186], [-6.372, 1.5, -3.186], [-8.496, 0.047, -3.186], [-2.124, 1.5, -3.186], [-4.248, 4.501, -1.062], [-8.496, 4.501, -1.062], [-6.372, 2.953, -1.062], [-2.124, 2.953, -1.062], [-4.248, 0.047, 1.062], [-6.372, 1.5, 1.062], [-8.496, 0.047, 1.062], [-2.124, 1.5, 1.062], [-4.248, 4.501, 3.186], [-8.496, 4.501, 3.186], [-6.372, 2.953, 3.186], [-2.124, 2.953, 3.186], [-4.248, 0.047, 5.309], [-6.372, 1.5, 5.309], [-8.496, 0.047, 5.309], [-2.124, 1.5, 5.309], [-6.384, 3.027, 7.418], [-2.117, 2.87, 7.458], [-6.38, 0.116, 7.618], [-0.042, 4.592, 7.568], [-4.21, 4.581, 7.558], [-6.372, 1.683, 9.67], [-4.234, 0.107, 9.81], [-2.121, 1.711, 9.786], [-0.007, 0.109, 9.855], [-0.003, 3.174, 10.009], [-4.259, 3.137, 9.984], [-6.406, 3.032, 12.016], [-6.335, -0.012, 12.413], [-4.192, 4.674, 12.013], [-8.591, 4.714, 12.096], [-2.122, 3.123, 11.892], [-2.183, 0.18, 11.833], [-4.188, 6.399, 14.232], [-8.042, 3.452, 14.266], [-0.094, 6.741, 13.714], [-2.238, 4.67, 13.974], [-4.604, 3.254, 14.053], [-2.013, 2.247, 15.365], [-6.397, 1.613, 14.289], [-3.806, 4.483, 16.012], [-3.418, 0.47, 17.404], [-2.666, 3.375, 17.859], [-5.168, 2.402, 16.387], [0.547, 1.733, 16.267], [-6.184, 5.538, 15.792], [-1.231, 5.143, 16.402], [-6.724, 0.996, 18.942], [-5.145, 4.414, 18.204], [-8.092, 3.608, 18.575], [-1.141, 1.047, 18.882], [-8.318, -0.602, 20.928], [-3.918, 5.172, 20.641]]}}], "notes_on_the_results": {"notes": ["in cell 1 the two interfaces together are rich in the semiconductor's anions, as the search could choose among a face's endings and add atoms; a real contact with fewer to draw on could have another barrier", "in cell 1 none of the contact's atoms is clear of the semiconductor's, so the Fermi level is the reacted layer's, which needn't be a metal", "at electron barriers under 0.10 eV the Fermi level is inside r²SCAN's own conduction band, whose electrons may hold the barrier up", "in its cell the two crystals have mixed, so the interface isn't abrupt: the barrier there is that of the mixed layer found, and not of the contact's own crystal and face, and the interface energy includes the heat of that reaction, as far as this thin cell and short search let it go", "the search could add or remove atoms at the chemical potentials given, as if from a reservoir, and the interface energy includes what that gained; had the two crystals been their only source, with pure elements left over or the alloy's proportions shifted, the same cells would give −2.66 J/m², or less if those elements reacted in turn", "in cell 1 the thin contact has sheared, changed its structure or lost its order, as most atoms in its middle have left its crystal's sites, and the interface energy includes what that gained"]}, "run_times": ["structure search with the learned potential PET-MAD (87 atoms): 374 s on 16 vCPUs (Intel Xeon).", "r²SCAN relaxation in our DFT code (87 atoms): 56 s on 16 vCPUs (Intel Xeon).", "r²SCAN single point in our DFT code (87 atoms): 99 s on 16 vCPUs (AMD EPYC)."]}